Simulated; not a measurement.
{"formula": "Ce(OH)2Cl", "space_group": "P2_1/m", "property": "electric field gradients and quadrupole couplings", "method": {"name": "r²SCAN+U (U = 1 eV on Ce)", "program": "dft", "known_error": "In our tests on 74 crystals, none a known magnet or with a U, 83 quadrupole couplings lay typically 10% from the measured ones, but small ones can be far off, and in four salts with nearly degenerate d orbitals Fe's Mössbauer splittings were mostly 1.6 to 3 times too large."}, "notes": ["The gradients are for atoms at rest. Vzz is the tensor's principal value of largest size. A coupling is the size of eQVzz/h, for the isotope's tabulated quadrupole moment Q (Stone, IAEA, INDC(NDS)-0833, 2021). A site's number counts its element's sites in the structure's order.", "Spin–orbit coupling is left out, which can move the gradients at and beside Ce. In our tests it moved some heavy elements' by next to nothing, and Bi's in Bi₂Se₃ by over half.", "The gradients are those of the magnetic state, whose order, uneven filling of the orbitals or slight distortion can give a site a gradient or an asymmetry that the structure's symmetry forbids. Where it makes a site's atoms differ, the largest is given. An NQR line leaves out the hyperfine field of that order, which would split it.", "Our tests had no ²H. Where water or a CH₃, NH₃ or NH₄ group turns, a measured coupling is an average, and can be far smaller.", "The remaining notes are on the crystal's structure and ground state.", "In our tests on UO₂, CeO₂ and CeF₃, the gap in r²SCAN+U was about 1 to 3 eV too narrow (against the measured gaps in Chen and Kaltsoyannis, J. Phys. Chem. C 126, 11426, 2022; Lukens et al., Chemical Science, 2023; and Itoh et al., Journal of Luminescence, 2009).", "r²SCAN+U can choose the wrong magnetic order, or give one to a crystal that really has none."], "caution": "Some of these results are doubtful; see the notes after them.", "values": {"sites": {"Ce": {"Vzz_1e21_V_per_m2": null}, "O1": {"Vzz_1e21_V_per_m2": 11.4, "asymmetry": 0.07, "isotope": "17O", "quadrupole_coupling_size_MHz": 7.03, "highest_NQR_line_MHz": 2.11}, "O2": {"Vzz_1e21_V_per_m2": 12.2, "asymmetry": 0.01, "isotope": "17O", "quadrupole_coupling_size_MHz": 7.57, "highest_NQR_line_MHz": 2.27}, "H1": {"Vzz_1e21_V_per_m2": 4.25, "asymmetry": 0.01, "isotope": "2H", "quadrupole_coupling_size_MHz": 0.294, "highest_NQR_line_MHz": 0.221}, "H2": {"Vzz_1e21_V_per_m2": 4.3, "asymmetry": 0.01, "isotope": "2H", "quadrupole_coupling_size_MHz": 0.297, "highest_NQR_line_MHz": 0.223}, "Cl": {"Vzz_1e21_V_per_m2": 2.18, "asymmetry": 0.9, "Vzz_axis": "at 51° to the line to its nearest atom, an H", "isotope": "35Cl", "quadrupole_coupling_size_MHz": 4.3, "highest_NQR_line_MHz": 2.42}}}, "structure": {"cell": {"a": 6.321, "b": 3.945, "c": 6.857, "beta": 113.14}, "sites": [["Ce", "2e", 0.1909, 0.25, 0.3696], ["O", "2e", 0.0715, 0.25, 0.6659], ["O", "2e", 0.6012, 0.25, 0.4163], ["H", "2e", 0.1926, 0.25, 0.8064], ["H", "2e", 0.6103, 0.25, 0.2789], ["Cl", "2e", 0.7459, 0.25, 0.9435]], "relaxed_in": "r²SCAN+U (U = 1 eV on Ce)", "starting_structure": "a calculated one, made by putting other elements into a structure from the Materials Project or the Crystallography Open Database and relaxing it with the learned potential PET-OMat"}, "ground_state": {"method": "r²SCAN+U", "program": "dft", "energy_above_hull_meV_per_atom": 0, "magnetic_order": "ferromagnetic", "kind_of_order_is_decided_in_this_method": false}, "notes_on_the_results": {"notes": ["In 10²¹ V/m², Vzz comes out as +9.17 (asymmetry 0.04) at Ce. That isn't given as a value, since the f shell may be partly filled, and this calculation can't be relied on for which of its orbitals are filled.", "By Löwdin's projections, Cl's p orbital along the axis of Vzz holds 1.81 electrons, and the two across it 1.87 each on average. These counts move charge from anions to cations, so they compare only between sites with like neighbours, and to about 0.03 electron. In our tests an imbalance of under 0.2 electron followed the gradient poorly.", "Where the asymmetry is near 1, Vzz's sign and axis say little.", "The remaining notes are on the crystal's structure and ground state.", "The magnetic order is undecided, since the lowest states are too close to rank with confidence.", "The gap depends on the order: in r²SCAN+U and on the same k-points, another state, with opposed spins and no net moment, has a gap that is 0.08 eV wider.", "The electrons with a U may settle in several states, and this is the lowest that a search found in this cell."]}, "run_times": {"this_property": ["r²SCAN+U single point with electric field gradients (12 atoms, 240 k-points, spin-polarised): 39 s on 16 vCPUs (Intel Xeon).", "r²SCAN+U single point (12 atoms, 240 k-points, spin-polarised): 34 s on 16 vCPUs (Intel Xeon).", "Together these used 19 vCPU-minutes."]}}